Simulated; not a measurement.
{"formula": "Li3TiF6", "space_group": "C2/c", "property": "surface energy and band edges", "of": {"face": "(3 1 0)", "termination": "Li, with Li2F3 at 0.26 Å, 3 F at 0.40 Å, Li at 0.68 Å and LiF2 at 0.81 Å beneath it as cut"}, "method": {"name": "r²SCAN+U (U = 1.4 eV on Ti) on a slab, with HSE06 for the band edges that are marked so", "program": "dft", "known_error": "Magnets with a gap are untested, and on ten faces of other crystals ionisation energies were on average 0.8 eV too low in r²SCAN and 0.4 eV off in HSE06, and up to 1.7 and 1.1 too low. No slab in those tests had a U."}, "notes": ["The slab was started in the crystal's magnetic order, and no other was tried at the face.", "The band edges are the crystal's own, and leave out the face's states in the gap.", "The moments are sizes, for each element's outermost atoms, however deep those lie. Each is within a sphere whose radius is about 0.4 of its atom's shortest bond, so a change in that bond at the face changes the value by that alone.", "The slab is bare and stoichiometric. A learned potential (PET-OMat) chose its cut and starting positions, from which r²SCAN+U relaxed it, with its middle held. A reconstruction may have been missed.", "The remaining notes are on the crystal's structure and ground state.", "In our tests on five chlorides and bromides, the gap in r²SCAN with a U was up to 1.5 eV too narrow. We have tested no fluoride, whose gap may be several eV too narrow.", "r²SCAN+U can choose the wrong magnetic order, or give one to a crystal that really has none.", "A U can give moments to a compound with one d electron that really has none, as it does the metal SrVO₃, and VO₂, whose ions really pair."], "caution": "Some of these results are doubtful; see the notes after them.", "values": {"surface_energy_J_per_m2": 0.44, "ionisation_energy_eV": 4.82, "electron_affinity_eV": 2.68, "ionisation_energy_hse06_eV": 5.53, "electron_affinity_hse06_eV": 2.08, "gap_at_face_eV": 1.81, "filled_surface_states_above_valence_top_eV": 0.33, "tensile_surface_stress_averaged_over_directions_N_per_m": -0.2, "outer_atoms_move_out_from_slab_middle_A": {"Li": -0.65}, "moment_within_spheres_of_topmost_atoms_μB": {"Ti": 0.69}, "their_moment_within_spheres_in_the_crystal_μB": {"Ti": 0.71}}, "structure": {"cell": {"a": 14.284, "b": 8.779, "c": 10.047, "beta": 97.86}, "sites": [["Li", "4e", 0, 0.1929, 0.25], ["Li", "8f", 0.0154, 0.3477, 0.5159], ["Li", "8f", 0.1414, 0.1555, 0.7815], ["Li", "8f", 0.1701, 0.3031, 0.0454], ["Li", "8f", 0.203, 0.1432, 0.428], ["Ti", "4a", 0, 0, 0], ["Ti", "8f", 0.1596, 0.4978, 0.2882], ["F", "8f", 0.0748, 0.1694, 0.4289], ["F", "8f", 0.075, 0.0005, 0.1729], ["F", "8f", 0.0772, 0.1713, 0.9385], ["F", "8f", 0.0801, 0.4897, 0.9366], ["F", "8f", 0.0857, 0.3346, 0.181], ["F", "8f", 0.0959, 0.3403, 0.6846], ["F", "8f", 0.2316, 0.3299, 0.8839], ["F", "8f", 0.2393, 0.3446, 0.3901], ["F", "8f", 0.2497, 0.0249, 0.8501]], "relaxed_in": "r²SCAN+U (U = 1.4 eV on Ti)", "starting_structure": "a calculated one from the Materials Project", "slab": {"atoms": 300, "thickness_A": 20.8, "surface_cell": {"a": 10.05, "b": 14.98, "gamma": 86.3}}}, "ground_state": {"method": "r²SCAN+U", "program": "dft", "energy_above_hull_meV_per_atom": 2, "magnetic_order": "ferromagnetic", "kind_of_order_is_decided_in_this_method": false}, "notes_on_the_results": {"notes": ["Relaxing forms new Li–F bonds of 1.91 Å in place of severed ones.", "It moves Li atoms by up to 1.3 Å, so the values are of a face that has rearranged, and may no longer end as it was cut.", "In HSE06 the crystal and the slab may have their open shells in different states, so its band edges are less sure.", "The cut breaks 17.3 Li–F (1.84 to 2.29 Å) bonds per nm², besides 1.3 Li–F (2.58 Å) contacts, for the two new faces together.", "In the slab's middle, the orbitals that have a U started from the crystal's own filling. Near its faces they went on from a thinner slab's, which had started from that too. The free atoms were slightly shaken. Some or all of the outer Ti ions ended in another filling than the crystal's. The outer ions' other fillings weren't searched, and one may lie lower.", "The remaining notes are on the crystal's structure and ground state.", "The magnetic order is undecided, since the lowest states are too close to rank with confidence."]}, "run_times": {"this_property": ["The learned potential PET-OMat, first guess at the structure, which DFT may not use (60 atoms): 10 s on 4 vCPUs (AMD EPYC).", "The learned potential PET-OMat, screening and relaxations of candidate slabs, 8 runs: from 6 s (at most 96 atoms) to 12 min (at most 200 atoms, 13 faces) on 16 vCPUs, summing to 23 min.", "r²SCAN+U relaxation in a fixed cell, 8 runs (spin-polarised): from 97 s (60 atoms, 24 k-points, 6 steps) to 14 min (180 atoms, 4 k-points, cell with vacuum, 8 steps) on 16 vCPUs (Intel Xeon), summing to 62 min.", "r²SCAN+U relaxation in a fixed cell, 2 runs (300 atoms, 4 k-points, spin-polarised, cell with vacuum): 14 min (6 steps) and 15 min (7 steps) on 32 vCPUs (Intel Xeon).", "r²SCAN+U single point, 19 runs (spin-polarised): from 19 s (60 atoms, 3×3×3 k-mesh) to 26 min (180 atoms, 6 k-points, cell with vacuum) on 16 vCPUs, summing to 1.7 h.", "r²SCAN+U single point, 2 runs (180 atoms, spin-polarised, cell with vacuum): 44 min (49 k-points) and 49 min (42 k-points) on 32 vCPUs (Intel Xeon).", "r²SCAN+U single point with band energies, 4 runs (spin-polarised): from 16 s (60 atoms, 16 k-points, bands at 1 k-point) to 38 min (300 atoms, 4 k-points, bands at 14 k-points, cell with vacuum) on 16 vCPUs, summing to 63 min.", "HSE06 single point (60 atoms, 16 k-points, spin-polarised): 74 s on 32 vCPUs (Intel Xeon).", "HSE06 single point, with its SCF unconverged, 3 runs (spin-polarised, cell with vacuum): from 28 min (120 atoms, 4 k-points) to 67 min (180 atoms, 2 k-points) on 32 vCPUs (Intel Xeon), summing to 2.6 h.", "HSE06 single point, 2 runs (180 atoms, 2 k-points, spin-polarised, cell with vacuum): 6.4 to 7.4 h each on 32 vCPUs (Intel Xeon).", "HSE06 single point, unfinished (120 atoms, 4 k-points, spin-polarised, cell with vacuum): 20 h on 32 vCPUs (Intel Xeon).", "Together these used 1299 vCPU-hours.", "These runs were for 5 cuts of its faces together."]}}